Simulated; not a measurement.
{"series": "Core levels after adsorption of triazole on Ru(0001)", "what_changes": "how the surface is ended", "about": "These values are gathered from the members' own records, and the series may have further members that aren't given here. A pair of members is compared in the methods that have both. The methods disagree on it if two put it in opposite orders, each by more than any stated margin, and it's otherwise too close to tell if one is within that margin. Signs are counted likewise. A percentage is null where the mean size is within the margin. Agreement between methods doesn't show that they're right.", "quantities": [{"quantity": "N 1s binding energy from the Fermi level, in eV", "methods_and_checks": ["Plane-wave PAW DFT in VASP 6.6.1, as the difference of total energies with and without a core hole, corrected on a surface for the hole's periodic images. Each functional takes the same structure, which r²SCAN+rVV10 in our DFT code relaxed, mostly from a learned potential's proposal. Each element's binding energies are tied to one measured line, so the functionals' agreement on their size shows little, and it's their changes between members that test them. The runs have a frozen core, and on our test molecules r²SCAN's 2p shifts of Al, Si, P and S were on average 6 to 7% larger than all-electron PySCF's, by up to 0.6 eV, and some metals' were off by as large a share or more. A small shift whose initial- and final-state parts nearly cancel can be off by a larger one. A member with unlike atoms of an element gives the sort that its note names. Unless the quantity names an element, that atom can be of another element from one member to the next, as the one that binds comes first. Outside metals each face has its own zero, its vacuum level, so a change of binding energy between faces includes that of their potentials, and spectra wouldn't show it as it stands. Members can differ in their site and coverage, and their own records have the known errors."], "members": [{"member": "bare Ru(0001)", "note": "1s of N in triazole, bonded to H, C and N, and to Ru of the surface; its sort is unchecked against measurements", "r²SCAN": 400.61, "RPBE": 400.61, "PBEsol": 400.72}, {"member": "Ru(0001), with a full layer of H in fcc hollows", "note": "1s of N in triazole, bonded to C and N, and to Ru of the surface; its sort is unchecked against measurements", "r²SCAN": 399.92, "RPBE": 399.85, "PBEsol": 400.02}, {"member": "Ru(0001), with a quarter layer of O in hcp hollows (2×2)", "note": "1s of N in triazole, bonded to C and N, and to Ru of the surface; its sort is unchecked against measurements", "r²SCAN": 400.08, "RPBE": 400.03, "PBEsol": 400.16}]}, {"quantity": "shift from free triazole's N bonded to H, C and N, in eV", "methods_and_checks": ["Plane-wave PAW DFT in VASP 6.6.1, as the difference of total energies with and without a core hole, corrected on a surface for the hole's periodic images. Each functional takes the same structure, which r²SCAN+rVV10 in our DFT code relaxed, mostly from a learned potential's proposal. Each element's binding energies are tied to one measured line, so the functionals' agreement on their size shows little, and it's their changes between members that test them. The runs have a frozen core, and on our test molecules r²SCAN's 2p shifts of Al, Si, P and S were on average 6 to 7% larger than all-electron PySCF's, by up to 0.6 eV, and some metals' were off by as large a share or more. A small shift whose initial- and final-state parts nearly cancel can be off by a larger one. A member with unlike atoms of an element gives the sort that its note names. Unless the quantity names an element, that atom can be of another element from one member to the next, as the one that binds comes first. Outside metals each face has its own zero, its vacuum level, so a change of binding energy between faces includes that of their potentials, and spectra wouldn't show it as it stands. Members can differ in their site and coverage, and their own records have the known errors."], "members": [{"member": "bare Ru(0001)", "note": "1s of N in triazole, bonded to H, C and N, and to Ru of the surface; counted from free triazole's N bonded to H, C and N; its sort is unchecked against measurements", "r²SCAN": -1.99, "RPBE": -2.04, "PBEsol": -1.81}, {"member": "Ru(0001), with a full layer of H in fcc hollows", "note": "1s of N in triazole, bonded to H, C and N; counted from free triazole's N bonded to H, C and N; its sort is unchecked against measurements", "r²SCAN": -1.32, "RPBE": -1.47, "PBEsol": -1.39}, {"member": "Ru(0001), with a quarter layer of O in hcp hollows (2×2)", "note": "1s of N in triazole, bonded to H, C and N; counted from free triazole's N bonded to H, C and N; its sort is unchecked against measurements", "r²SCAN": -1.6, "RPBE": -1.74, "PBEsol": -1.6}], "agreement": {"margin": 0.1, "all methods": {"on_each_member's_sign": {"agree": 3, "disagree": 0}, "on_each_pair's_order": {"agree": 3, "disagree": 0}}, "RPBE against r²SCAN": {"on_each_member's_sign": {"agree": 3, "disagree": 0}, "on_each_pair's_order": {"agree": 3, "disagree": 0}, "mean_difference": -0.113, "mean_absolute_difference_as_percent_of_the_mean_size": 6.9, "mean_absolute_difference_in_changes_between_members_as_percent_of_their_mean_size": 14.9}, "PBEsol against r²SCAN": {"on_each_member's_sign": {"agree": 3, "disagree": 0}, "on_each_pair's_order": {"agree": 3, "disagree": 0}, "mean_difference": 0.0367, "mean_absolute_difference_as_percent_of_the_mean_size": 5.1, "mean_absolute_difference_in_changes_between_members_as_percent_of_their_mean_size": 37.3}}}, {"quantity": "C 1s binding energy from the Fermi level, in eV", "methods_and_checks": ["Plane-wave PAW DFT in VASP 6.6.1, as the difference of total energies with and without a core hole, corrected on a surface for the hole's periodic images. Each functional takes the same structure, which r²SCAN+rVV10 in our DFT code relaxed, mostly from a learned potential's proposal. Each element's binding energies are tied to one measured line, so the functionals' agreement on their size shows little, and it's their changes between members that test them. The runs have a frozen core, and on our test molecules r²SCAN's 2p shifts of Al, Si, P and S were on average 6 to 7% larger than all-electron PySCF's, by up to 0.6 eV, and some metals' were off by as large a share or more. A small shift whose initial- and final-state parts nearly cancel can be off by a larger one. A member with unlike atoms of an element gives the sort that its note names. Unless the quantity names an element, that atom can be of another element from one member to the next, as the one that binds comes first. Outside metals each face has its own zero, its vacuum level, so a change of binding energy between faces includes that of their potentials, and spectra wouldn't show it as it stands. Members can differ in their site and coverage, and their own records have the known errors."], "members": [{"member": "bare Ru(0001)", "note": "1s of C in triazole, bonded to H and 2 N, and to Ru of the surface; its sort is unchecked against measurements", "r²SCAN": 285.77, "RPBE": 285.71, "PBEsol": 285.82}, {"member": "Ru(0001), with a full layer of H in fcc hollows", "note": "1s of C in triazole, bonded to H and 2 N; the mean of 1 at 285.95 and 1 at 286.40 in r²SCAN; its own record has a doubt; its sort is unchecked against measurements", "r²SCAN": 286.17, "RPBE": 286.06, "PBEsol": 286.14}, {"member": "Ru(0001), with a quarter layer of O in hcp hollows (2×2)", "note": "1s of C in triazole, bonded to H and 2 N; the mean of 1 at 285.56 and 1 at 286.12 in r²SCAN; its sort is unchecked against measurements", "r²SCAN": 285.84, "RPBE": 285.75, "PBEsol": 285.8}], "agreement": {"margin": 0.1, "all methods": {"on_each_member's_sign": {"agree": 3, "disagree": 0}, "on_each_pair's_order": {"agree": 2, "disagree": 0, "too_close_to_tell": 1}}, "RPBE against r²SCAN": {"on_each_member's_sign": {"agree": 3, "disagree": 0}, "on_each_pair's_order": {"agree": 2, "disagree": 0, "too_close_to_tell": 1}, "mean_difference": -0.0867, "mean_absolute_difference_as_percent_of_the_mean_size": 0.0, "mean_absolute_difference_in_changes_between_members_as_percent_of_their_mean_size": 12.5}, "PBEsol against r²SCAN": {"on_each_member's_sign": {"agree": 3, "disagree": 0}, "on_each_pair's_order": {"agree": 2, "disagree": 0, "too_close_to_tell": 1}, "mean_difference": -0.00667, "mean_absolute_difference_as_percent_of_the_mean_size": 0.0, "mean_absolute_difference_in_changes_between_members_as_percent_of_their_mean_size": 22.5}}}, {"quantity": "shift from free triazole's C bonded to H and 2 N, in eV", "methods_and_checks": ["Plane-wave PAW DFT in VASP 6.6.1, as the difference of total energies with and without a core hole, corrected on a surface for the hole's periodic images. Each functional takes the same structure, which r²SCAN+rVV10 in our DFT code relaxed, mostly from a learned potential's proposal. Each element's binding energies are tied to one measured line, so the functionals' agreement on their size shows little, and it's their changes between members that test them. The runs have a frozen core, and on our test molecules r²SCAN's 2p shifts of Al, Si, P and S were on average 6 to 7% larger than all-electron PySCF's, by up to 0.6 eV, and some metals' were off by as large a share or more. A small shift whose initial- and final-state parts nearly cancel can be off by a larger one. A member with unlike atoms of an element gives the sort that its note names. Unless the quantity names an element, that atom can be of another element from one member to the next, as the one that binds comes first. Outside metals each face has its own zero, its vacuum level, so a change of binding energy between faces includes that of their potentials, and spectra wouldn't show it as it stands. Members can differ in their site and coverage, and their own records have the known errors."], "members": [{"member": "bare Ru(0001)", "note": "1s of C in triazole, bonded to H and 2 N, and to Ru of the surface; counted from free triazole's C bonded to H and 2 N (the one at 292.12 eV in r²SCAN, 1.32 and 1.36 Å from its heavy neighbours); its sort is unchecked against measurements. Of its like atoms that share a line, only the one with the hole gives the shift. They differ in the gas, so a step to another member can include a change of atom.", "r²SCAN": -1.3, "RPBE": -1.4, "PBEsol": -1.16}, {"member": "Ru(0001), with a full layer of H in fcc hollows", "note": "1s of C in triazole, bonded to H and 2 N; the mean of 1 at -1.17 and 1 at -1.36 in r²SCAN; counted from free triazole's C bonded to H and 2 N (the one at 292.12 eV in r²SCAN, 1.32 and 1.36 Å from its heavy neighbours) and free triazole's C bonded to H and 2 N (the one at 292.76 eV in r²SCAN, 1.32 and 1.34 Å from its heavy neighbours); its own record has a doubt; its sort is unchecked against measurements", "r²SCAN": -1.26, "RPBE": -1.38, "PBEsol": -1.3}, {"member": "Ru(0001), with a quarter layer of O in hcp hollows (2×2)", "note": "1s of C in triazole, bonded to H and 2 N; the mean of 1 at -1.35 and 1 at -1.43 in r²SCAN; counted from free triazole's C bonded to H and 2 N (the one at 292.12 eV in r²SCAN, 1.32 and 1.36 Å from its heavy neighbours) and free triazole's C bonded to H and 2 N (the one at 292.76 eV in r²SCAN, 1.32 and 1.34 Å from its heavy neighbours); its sort is unchecked against measurements", "r²SCAN": -1.39, "RPBE": -1.51, "PBEsol": -1.36}], "agreement": {"margin": 0.1, "all methods": {"on_each_member's_sign": {"agree": 3, "disagree": 0}, "on_each_pair's_order": {"agree": 0, "disagree": 0, "too_close_to_tell": 3}}, "RPBE against r²SCAN": {"on_each_member's_sign": {"agree": 3, "disagree": 0}, "on_each_pair's_order": {"agree": 1, "disagree": 0, "too_close_to_tell": 2}, "mean_difference": -0.113, "mean_absolute_difference_as_percent_of_the_mean_size": 8.6, "mean_absolute_difference_in_changes_between_members_as_percent_of_their_mean_size": null}, "PBEsol against r²SCAN": {"on_each_member's_sign": {"agree": 3, "disagree": 0}, "on_each_pair's_order": {"agree": 0, "disagree": 0, "too_close_to_tell": 3}, "mean_difference": 0.0433, "mean_absolute_difference_as_percent_of_the_mean_size": 5.3, "mean_absolute_difference_in_changes_between_members_as_percent_of_their_mean_size": null}}}, {"quantity": "shift from free triazole's N bonded to C and N, in eV", "methods_and_checks": ["Plane-wave PAW DFT in VASP 6.6.1, as the difference of total energies with and without a core hole, corrected on a surface for the hole's periodic images. Each functional takes the same structure, which r²SCAN+rVV10 in our DFT code relaxed, mostly from a learned potential's proposal. Each element's binding energies are tied to one measured line, so the functionals' agreement on their size shows little, and it's their changes between members that test them. The runs have a frozen core, and on our test molecules r²SCAN's 2p shifts of Al, Si, P and S were on average 6 to 7% larger than all-electron PySCF's, by up to 0.6 eV, and some metals' were off by as large a share or more. A small shift whose initial- and final-state parts nearly cancel can be off by a larger one. A member with unlike atoms of an element gives the sort that its note names. Unless the quantity names an element, that atom can be of another element from one member to the next, as the one that binds comes first. Outside metals each face has its own zero, its vacuum level, so a change of binding energy between faces includes that of their potentials, and spectra wouldn't show it as it stands. Members can differ in their site and coverage, and their own records have the known errors."], "members": [{"member": "bare Ru(0001)", "note": "1s of N in triazole, bonded to C and N, and to Ru of the surface; counted from free triazole's N bonded to C and N; its sort is unchecked against measurements", "r²SCAN": -1.87, "RPBE": -1.96, "PBEsol": -1.72}, {"member": "Ru(0001), with a full layer of H in fcc hollows", "note": "1s of N in triazole, bonded to C and N, and to Ru of the surface; counted from free triazole's N bonded to C and N; its sort is unchecked against measurements", "r²SCAN": -0.87, "RPBE": -1.02, "PBEsol": -0.87}, {"member": "Ru(0001), with a quarter layer of O in hcp hollows (2×2)", "note": "1s of N in triazole, bonded to C and N, and to Ru of the surface; counted from free triazole's N bonded to C and N; its sort is unchecked against measurements", "r²SCAN": -0.51, "RPBE": -0.65, "PBEsol": -0.45}], "agreement": {"margin": 0.1, "all methods": {"on_each_member's_sign": {"agree": 3, "disagree": 0}, "on_each_pair's_order": {"agree": 3, "disagree": 0}}, "RPBE against r²SCAN": {"on_each_member's_sign": {"agree": 3, "disagree": 0}, "on_each_pair's_order": {"agree": 3, "disagree": 0}, "mean_difference": -0.127, "mean_absolute_difference_as_percent_of_the_mean_size": 11.7, "mean_absolute_difference_in_changes_between_members_as_percent_of_their_mean_size": 4.4}, "PBEsol against r²SCAN": {"on_each_member's_sign": {"agree": 3, "disagree": 0}, "on_each_pair's_order": {"agree": 3, "disagree": 0}, "mean_difference": 0.07, "mean_absolute_difference_as_percent_of_the_mean_size": 6.5, "mean_absolute_difference_in_changes_between_members_as_percent_of_their_mean_size": 11.0}}}, {"quantity": "shift from free triazole's N bonded to 2 C, in eV", "methods_and_checks": ["Plane-wave PAW DFT in VASP 6.6.1, as the difference of total energies with and without a core hole, corrected on a surface for the hole's periodic images. Each functional takes the same structure, which r²SCAN+rVV10 in our DFT code relaxed, mostly from a learned potential's proposal. Each element's binding energies are tied to one measured line, so the functionals' agreement on their size shows little, and it's their changes between members that test them. The runs have a frozen core, and on our test molecules r²SCAN's 2p shifts of Al, Si, P and S were on average 6 to 7% larger than all-electron PySCF's, by up to 0.6 eV, and some metals' were off by as large a share or more. A small shift whose initial- and final-state parts nearly cancel can be off by a larger one. A member with unlike atoms of an element gives the sort that its note names. Unless the quantity names an element, that atom can be of another element from one member to the next, as the one that binds comes first. Outside metals each face has its own zero, its vacuum level, so a change of binding energy between faces includes that of their potentials, and spectra wouldn't show it as it stands. Members can differ in their site and coverage, and their own records have the known errors."], "members": [{"member": "bare Ru(0001)", "note": "1s of N in triazole, bonded to 2 C, and to Ru of the surface; counted from free triazole's N bonded to 2 C; its sort is unchecked against measurements", "r²SCAN": -1.56, "RPBE": -1.65, "PBEsol": -1.41}, {"member": "Ru(0001), with a full layer of H in fcc hollows", "note": "1s of N in triazole, bonded to 2 C; counted from free triazole's N bonded to 2 C; its own record has a doubt; its sort is unchecked against measurements", "r²SCAN": -0.92, "RPBE": -1.05, "PBEsol": -0.99}, {"member": "Ru(0001), with a quarter layer of O in hcp hollows (2×2)", "note": "1s of N in triazole, bonded to 2 C; counted from free triazole's N bonded to 2 C; its sort is unchecked against measurements", "r²SCAN": -0.97, "RPBE": -1.09, "PBEsol": -0.99}], "agreement": {"margin": 0.1, "all methods": {"on_each_member's_sign": {"agree": 3, "disagree": 0}, "on_each_pair's_order": {"agree": 2, "disagree": 0, "too_close_to_tell": 1}}, "RPBE against r²SCAN": {"on_each_member's_sign": {"agree": 3, "disagree": 0}, "on_each_pair's_order": {"agree": 2, "disagree": 0, "too_close_to_tell": 1}, "mean_difference": -0.113, "mean_absolute_difference_as_percent_of_the_mean_size": 9.9, "mean_absolute_difference_in_changes_between_members_as_percent_of_their_mean_size": 6.3}, "PBEsol against r²SCAN": {"on_each_member's_sign": {"agree": 3, "disagree": 0}, "on_each_pair's_order": {"agree": 2, "disagree": 0, "too_close_to_tell": 1}, "mean_difference": 0.02, "mean_absolute_difference_as_percent_of_the_mean_size": 7.0, "mean_absolute_difference_in_changes_between_members_as_percent_of_their_mean_size": 34.4}}}, {"quantity": "shift from the substrate's own line, of a surface atom that the species has changed, in eV", "methods_and_checks": ["Plane-wave PAW DFT in VASP 6.6.1, as the difference of total energies with and without a core hole, corrected on a surface for the hole's periodic images. Each functional takes the same structure, which r²SCAN+rVV10 in our DFT code relaxed, mostly from a learned potential's proposal. Each element's binding energies are tied to one measured line, so the functionals' agreement on their size shows little, and it's their changes between members that test them. The runs have a frozen core, and on our test molecules r²SCAN's 2p shifts of Al, Si, P and S were on average 6 to 7% larger than all-electron PySCF's, by up to 0.6 eV, and some metals' were off by as large a share or more. A small shift whose initial- and final-state parts nearly cancel can be off by a larger one. A member with unlike atoms of an element gives the sort that its note names. Unless the quantity names an element, that atom can be of another element from one member to the next, as the one that binds comes first. Outside metals each face has its own zero, its vacuum level, so a change of binding energy between faces includes that of their potentials, and spectra wouldn't show it as it stands. Members can differ in their site and coverage, and their own records have the known errors."], "members": [{"member": "bare Ru(0001)", "note": "3d5/2 of surface Ru bonded to 9 Ru, and to N of the species; its sort is unchecked against measurements", "r²SCAN": -0.18, "RPBE": -0.17, "PBEsol": -0.15}, {"member": "Ru(0001), with a full layer of H in fcc hollows", "note": "3d5/2 of surface Ru bonded to 3 H and 9 Ru, and to N of the species; its sort is unchecked against measurements", "r²SCAN": -0.03, "RPBE": -0.04, "PBEsol": -0.03}, {"member": "Ru(0001), with a quarter layer of O in hcp hollows (2×2)", "note": "3d5/2 of surface Ru bonded to 9 Ru, and to N of the species; its sort is unchecked against measurements", "r²SCAN": -0.26, "RPBE": -0.24, "PBEsol": -0.22}], "agreement": {"margin": 0.1, "all methods": {"on_each_member's_sign": {"agree": 2, "disagree": 0, "too_close_to_tell": 1}, "on_each_pair's_order": {"agree": 2, "disagree": 0, "too_close_to_tell": 1}}, "RPBE against r²SCAN": {"on_each_member's_sign": {"agree": 2, "disagree": 0, "too_close_to_tell": 1}, "on_each_pair's_order": {"agree": 2, "disagree": 0, "too_close_to_tell": 1}, "mean_difference": 0.00667, "mean_absolute_difference_as_percent_of_the_mean_size": 8.5, "mean_absolute_difference_in_changes_between_members_as_percent_of_their_mean_size": 13.0}, "PBEsol against r²SCAN": {"on_each_member's_sign": {"agree": 2, "disagree": 0, "too_close_to_tell": 1}, "on_each_pair's_order": {"agree": 2, "disagree": 0, "too_close_to_tell": 1}, "mean_difference": 0.0233, "mean_absolute_difference_as_percent_of_the_mean_size": 14.9, "mean_absolute_difference_in_changes_between_members_as_percent_of_their_mean_size": 17.4}}}]}